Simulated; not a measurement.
{"film": "amorphous GeS₂", "guest": "Sr", "method": "Plane-wave PAW DFT in our DFT code, at Γ, in fixed periodic cells with one added atom of the guest. Many starts were proposed by a learned potential, and r²SCAN found every structure here, with a cutoff of 330 eV, coarse grids and a held total spin. Energies are single points at those structures, with a free spin and the program's search for lower electronic states, in r²SCAN, r²SCAN+rVV10 and PBEsol at 570 eV, and in HSE06 and DD-PBE0 at 510 eV. (The cutoffs are smooth, and the program's warnings quote their upper ends, 10% higher.) Another method may prefer another site, spin or path than r²SCAN's. DD-PBE0 is PBE0 with 1/ε∞ of exact exchange, here 0.23. A full shell with a wide gap was tested for a magnetic state only in r²SCAN. There is no spin–orbit coupling, and no thermal or zero-point term. A cell's highest filled and lowest empty Kohn–Sham levels are given where they lie at the guest, shifted for its images, which can put them outside the gap.", "cells": "The film is modelled by 6 periodic cells, with no surface, which were chosen from 10 for a low energy and a wide gap. First a learned NEP potential quenched them from the melt at a median rate of about 0.5 K/ps under 0.3 GPa, and the learned PET-MAD-S 1.6 annealed those. r²SCAN, in an earlier build of our DFT code, then aged each by keeping whichever of over 100 local disturbances lowered it, and r²SCAN+rVV10 relaxed it to zero stress. This record uses 2 of them. ", "check_against_measurements": "We found no measured energy of solution or charge level to check these against. In As₂Se₃, cells with Cu, Ag or Au are stablest at −1 at mid-gap, while tracers of all three drift as about +1 in the real glass. In HSE06, +1 lies under 0.1 eV higher (4% of the gap or less). The guest's Bader charge is nearly the same at both, so the glass holds the two further electrons. Ten ions' bonds in silica, two silicate glasses and As₂Se₃ were a mean of 3.7% from those in X-ray absorption, and mostly too long, which missed our mark of 3%. The measured ions have compensating charges nearby, which these lack, and six are in a glass of another composition.", "known_errors": "Cells scatter by a median 0.14 eV, and in 10 trials another seed's first search moved the stablest energy by a mean of 0.15 eV (each about 6% of a typical one), and at worst by 0.65 eV. In cells four times as large, 9 energies at charge +1 moved by a mean of 0.02 eV (about 1%), 16 at +2 by 0.10 eV (2%), and 10 at higher charges by 0.25 eV (5%), and at worst by 0.53 eV. About a tenth of charged sites have a potential that is centred away from the guest, and can be further off. VASP's r²SCAN, at the same structures, differed from 21 energies of solution by a mean of 0.04 eV (1.5%). A search twice as hard found a site over 0.1 eV lower for 16 of 81 charges, and ended that much higher for 3. Real films have rarer and deeper sites, and other defects, than a few small cells do, and their density may differ.", "film_alone": {"atoms_in_a_cell": {"Ge": 34, "S": 68}, "density_g_per_cm3": 2.77, "r²SCAN_permittivity_at_Γ_as_a_median_of_three_cells": {"static": 6.29, "optical": 4.33}, "flaws_summed_over_these_cells": {"Ge with 2 bonds": 3, "Ge with 3 bonds": 2}}, "definitions": "An energy of solution is that of moving one atom from its own crystal (fcc Sr, relaxed in each semilocal method on a dense mesh), or from the vacuum, to the lowest site found in a cell. Any electrons go to or from the middle of that method's gap. A real contact sets another Fermi level, and each eV higher adds the charge × 1 eV, so a negative energy needn't mean that the metal dissolves. A charge is the whole cell's, and needn't be the guest's oxidation state. Its images are corrected by Kumagai and Oba's scheme. Charges from 0 to +2 were tried. A learned potential relaxed over 100 starts in a cell, in its voids and its bonds, and at each charge r²SCAN relaxed the lowest few and some others. The guest replaces no atom, so a slow reaction with the film could end lower. A charge has values only if r²SCAN leaves no loose electron, hole or spin in the film in at least half of the cells, though the film's own bonds may take up or give a pair of electrons. A level under 0 or over the gap lies in a band. Two of the film's atoms count as bonded up to 0.33 Å over their covalent radii's sum, unless both are Si, Ge, B or P and they share two or more N, O or C neighbours. A bond is listed as broken or made only if their distance also changes by over 0.5 Å, and a metal's contacts with metals, Si or Ge aren't listed.", "stablest_charge_at_mid-gap": {"r²SCAN": "0", "r²SCAN+rVV10": "0", "PBEsol": "0", "HSE06": "0", "DD-PBE0": "0"}, "its_mean_energy_of_solution_eV": {"from_its_crystal": {"r²SCAN": -4.78, "r²SCAN+rVV10": -4.96, "PBEsol": -4.56}, "from_the_free_atom": {"r²SCAN": -6.61, "r²SCAN+rVV10": -6.93, "PBEsol": -6.37, "HSE06": -6.09, "DD-PBE0": -6.09}}, "methods_agree_on": {"the_stablest_charge": true, "the_sign_from_its_crystal": true, "the_sign_from_the_free_atom": true}, "by_charge": {"0": {"mean_from_its_crystal_eV": {"r²SCAN": -4.78, "r²SCAN+rVV10": -4.96, "PBEsol": -4.56}, "mean_from_the_free_atom_eV": {"r²SCAN": -6.61, "r²SCAN+rVV10": -6.93, "PBEsol": -6.37, "HSE06": -6.09, "DD-PBE0": -6.09}, "r²SCAN_lowest_sites": {"cell 1": {"from_its_crystal_eV": -4.52, "film's_bonds_changed": {"broken": {"Ge–S": 1}}, "neighbours_Å": "S 2.95, S 2.97, S 3.05, S 3.06, S 3.10, S 3.23, S 3.46", "guest's_Bader_charge_e": 1.58, "cell's_moment_μB": 0, "atoms_within_3.6_Å_of_the_guest_xyz": "S 1.29 -1.93 1.82; S 2.32 -1.14 -1.47; S -1.69 0.91 2.37; S 1.93 2.00 1.26; S -2.03 -2.22 0.75; S -1.00 -1.38 -2.73; S 0.83 1.70 -2.90"}, "cell 2": {"from_its_crystal_eV": -5.04, "film's_bonds_changed": "none", "neighbours_Å": "S 2.90, S 3.00, S 3.06, S 3.24, S 3.32, S 3.35, S 3.53", "guest's_Bader_charge_e": 1.61, "cell's_moment_μB": 0, "atoms_within_3.6_Å_of_the_guest_xyz": "S 2.10 0.78 -1.84; S -2.97 0.05 0.44; S -1.39 1.35 -2.36; S 1.78 -2.65 0.55; S 0.11 -1.84 -2.77; S -0.50 3.26 0.61; S 1.96 1.37 2.59"}}}, "+1": {"mean_from_its_crystal_eV": {"r²SCAN": -3.9, "r²SCAN+rVV10": -4.07, "PBEsol": -3.65}, "mean_from_the_free_atom_eV": {"r²SCAN": -5.73, "r²SCAN+rVV10": -6.05, "PBEsol": -5.46, "HSE06": -5.17, "DD-PBE0": -5.17}, "r²SCAN_lowest_sites": {"cell 1": {"from_its_crystal_eV": -3.59, "charge_correction_in_that_eV": 0.27, "film's_bonds_changed": {"broken": {"Ge–S": 1}}, "neighbours_Å": "S 2.98, S 3.01, S 3.02, S 3.12, S 3.22, S 3.31, S 3.33", "guest's_Bader_charge_e": 1.6, "cell's_moment_μB": 1.0, "guest's_Hirshfeld_moment_μB": 0.01, "lowest_empty_level": {"share_on_the_guest": 0.01}, "atoms_within_3.6_Å_of_the_guest_xyz": "S 2.30 -1.30 -1.37; S 1.93 1.91 1.31; S -1.66 0.75 2.41; S 1.27 -2.16 1.87; S -1.02 -1.51 -2.65; S -2.08 -2.43 0.83; S 0.80 1.57 -2.83"}, "cell 2": {"from_its_crystal_eV": -4.21, "charge_correction_in_that_eV": 0.32, "film's_bonds_changed": "none", "neighbours_Å": "S 2.90, S 2.93, S 3.02, S 3.02, S 3.07, S 3.13, S 3.58", "guest's_Bader_charge_e": 1.59, "cell's_moment_μB": 1.0, "atoms_within_3.6_Å_of_the_guest_xyz": "S -1.68 -1.86 1.47; S -0.45 0.80 -2.78; S 0.20 3.01 0.08; S 0.03 -2.64 -1.46; S 2.33 0.15 1.99; S 2.75 0.32 -1.45; S -3.34 1.10 0.66"}}}, "+2": {"mean_from_its_crystal_eV": {"r²SCAN": -3.2, "r²SCAN+rVV10": -3.37, "PBEsol": -3.06}, "mean_from_the_free_atom_eV": {"r²SCAN": -5.03, "r²SCAN+rVV10": -5.34, "PBEsol": -4.88, "HSE06": -4.57, "DD-PBE0": -4.56}, "r²SCAN_lowest_sites": {"cell 1": {"from_its_crystal_eV": -2.92, "charge_correction_in_that_eV": 0.91, "film's_bonds_changed": "none", "neighbours_Å": "S 2.93, S 2.99, S 3.13, S 3.23, S 3.25, S 3.25, S 3.30, S 3.58", "guest's_Bader_charge_e": 1.62, "cell's_moment_μB": 0, "atoms_within_3.6_Å_of_the_guest_xyz": "S -1.93 2.08 0.75; S 0.77 0.55 -2.83; S 1.56 -0.43 2.68; S -1.82 -1.48 2.22; S -1.58 -1.83 -2.18; S 2.01 -2.55 0.06; S 1.16 3.09 -0.11; S 3.53 0.59 -0.04"}, "cell 2": {"from_its_crystal_eV": -3.47, "charge_correction_in_that_eV": 0.98, "film's_bonds_changed": "none", "neighbours_Å": "S 2.91, S 2.96, S 2.98, S 3.06, S 3.10, S 3.16, S 3.49", "guest's_Bader_charge_e": 1.6, "cell's_moment_μB": 0, "atoms_within_3.6_Å_of_the_guest_xyz": "S -1.62 -1.93 1.47; S -0.27 0.66 -2.87; S 0.31 2.97 0.09; S 0.05 -2.66 -1.51; S 2.38 0.09 1.98; S 2.80 0.29 -1.44; S -3.27 1.03 0.65"}}}}, "doubts": ["Some of these results are doubtful; see the notes after them."], "notes_on_the_results": {"doubts": ["No lower charge than the stablest was tried.", "At charge 0 in cell 1, the guest binds to or undoes a flaw of the cell's own (Ge with 2 bonds), which may hold some of the charge, and may be rarer in a real film.", "At charge +1 in cell 1, the guest binds to or undoes a flaw of the cell's own (Ge with 2 bonds), which may hold some of the charge, and may be rarer in a real film.", "At charge +1 in cell 2, in r²SCAN, r²SCAN+rVV10, PBEsol, HSE06 and DD-PBE0, much of the spin lies in the film, away from the guest.", "At charge +2 in cell 1, the guest binds to or undoes a flaw of the cell's own (Ge with 2 bonds), which may hold some of the charge, and may be rarer in a real film."]}, "run_times": ["the guest's starting places, by geometry alone, 2 runs: 9 to 13 s each on 4 vCPUs (AMD EPYC 9755).", "relaxations with a learned potential, and not DFT, 12 runs (103 atoms): 4 to 22 s each on one shared H100.", "relaxations at each charge, in r²SCAN at the searches' cutoff, in our DFT code, 2 runs (103 atoms): 50 to 76 s each on one H100.", "single points in r²SCAN, then r²SCAN+rVV10, then PBEsol, with the search for lower states, in our DFT code, 8 runs (102 to 103 atoms): 80 to 655 s each on 8 vCPUs (AMD EPYC, AMD EPYC 9755).", "single points in HSE06, then DD-PBE0, with the search for lower states, in our DFT code, 2 runs (102 atoms): 15 to 22 s each on one H200.", "single points in HSE06, then DD-PBE0, with the search for lower states, in our DFT code, 6 runs (103 atoms): 17 to 49 s each on one H100.", "relaxations of the film with the guest taken out, in r²SCAN at the searches' cutoff, in our DFT code, 2 runs (102 atoms): 340 to 780 s each on 4 vCPUs (AMD EPYC 9755).", "single points in r²SCAN, with the search for lower states, in our DFT code (102 atoms): 214 s on 8 vCPUs (AMD EPYC 9755).", "the free atom in r²SCAN, in our DFT code (1 atoms): 42 s on 8 vCPUs (AMD EPYC).", "the free atom in r²SCAN+rVV10, in our DFT code (1 atoms): 44 s on 8 vCPUs (AMD EPYC).", "the free atom in PBEsol, in our DFT code (1 atoms): 8 s on 8 vCPUs (AMD EPYC).", "the free atom in HSE06, in our DFT code (1 atoms): 36 s on 8 vCPUs (AMD EPYC).", "the free atom in DD-PBE0, in our DFT code (1 atoms): 29 s on 8 vCPUs (AMD EPYC).", "the guest's own crystal, relaxed in r²SCAN, in our DFT code (1 atoms): 41 s on 8 vCPUs (AMD EPYC).", "the guest's own crystal, relaxed in r²SCAN+rVV10, in our DFT code (1 atoms): 44 s on 8 vCPUs (AMD EPYC).", "the guest's own crystal, relaxed in PBEsol, in our DFT code (1 atoms): 12 s on 8 vCPUs (AMD EPYC)."]}